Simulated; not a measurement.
{"material": "amorphous Hf₈₃Si₁₇ oxide", "nominal_atomic_percent": {"Hf": 27.67, "O": 66.67, "Si": 5.67}, "how_its_cells_were_made": "The learned potential PET-MAD-S 1.6 cooled 6 melts of about 101 atoms (starting temperature 4300 to 4500 K) at 94 to 99 K/ps, with its pressure corrected to DFT's, to 45% of their starting temperature, and then to 300 K in a few ps. VASP, in r²SCAN+rVV10 without spin, then relaxed each glass's atoms and volume at 0 K. Springs kept the hot anions from pairing. So fast a quench leaves more disorder than a real glass has, and the composition may really crystallise or unmix.", "cell": "Number 2 of 6. One cell's values scatter about the glass's.", "atoms_in_the_cell": {"Hf": 28, "O": 68, "Si": 6}, "structure": {"method": "A learned potential's quench, last relaxed in r²SCAN+rVV10 by our DFT code.", "cubic_cell_side_angstrom": 10.943, "positions_angstrom": {"Hf": [[0.32, 2.63, 10.69], [1.02, 10.12, 1.46], [6.37, 5.32, 1.49], [2.56, 5.81, 7.9], [4.09, 6.21, 10.55], [9.06, 10.01, 10.36], [2.46, 5.54, 4.13], [1.06, 2.85, 7.33], [4.2, 0.22, 5.4], [7.46, 10.54, 6.6], [6.83, 10.54, 2.85], [9.73, 5.2, 5.21], [10.0, 4.9, 8.53], [0.49, 2.85, 3.35], [4.44, 9.56, 8.84], [8.51, 2.11, 9.0], [6.44, 8.45, 0.41], [8.23, 2.2, 1.3], [8.97, 7.86, 8.12], [5.31, 1.35, 10.64], [1.95, 0.42, 9.12], [2.36, 8.3, 6.05], [7.46, 7.14, 3.84], [6.34, 4.82, 8.66], [3.52, 8.19, 2.24], [9.98, 9.07, 4.54], [0.93, 8.02, 9.84], [5.93, 4.4, 4.85]], "O": [[1.32, 0.67, 7.2], [4.92, 7.94, 9.89], [9.24, 1.1, 10.71], [10.48, 3.97, 6.65], [5.72, 10.31, 10.36], [7.86, 8.44, 9.78], [1.87, 2.38, 9.25], [9.65, 3.77, 10.26], [8.36, 1.1, 3.2], [10.34, 2.55, 1.69], [3.93, 0.58, 9.17], [1.62, 7.68, 7.89], [4.91, 7.11, 1.25], [8.69, 9.05, 6.44], [2.25, 6.45, 9.95], [8.2, 1.34, 5.95], [7.43, 7.05, 1.73], [10.82, 9.64, 2.89], [3.62, 9.84, 6.9], [6.09, 9.16, 7.5], [10.46, 2.18, 8.55], [7.75, 5.31, 4.99], [0.52, 8.35, 5.55], [1.13, 2.07, 5.21], [10.63, 9.15, 0.23], [4.6, 1.64, 6.63], [0.91, 0.58, 10.84], [2.45, 9.44, 9.54], [5.44, 9.26, 2.22], [4.32, 5.32, 8.8], [4.09, 1.15, 3.64], [2.21, 10.48, 4.99], [1.96, 8.33, 0.95], [7.85, 9.83, 1.09], [6.17, 7.59, 5.34], [1.56, 1.18, 2.52], [4.3, 4.46, 0.89], [3.98, 4.53, 4.7], [6.74, 2.73, 4.34], [10.46, 10.93, 5.26], [6.08, 10.63, 4.97], [6.32, 5.68, 10.44], [2.4, 3.63, 2.89], [2.67, 6.0, 2.05], [3.77, 1.52, 0.97], [6.77, 6.63, 7.76], [6.44, 1.12, 1.49], [10.25, 9.26, 8.75], [9.46, 7.01, 4.2], [5.58, 4.09, 6.83], [1.62, 3.97, 0.48], [0.5, 4.8, 4.05], [1.02, 4.65, 8.49], [7.69, 3.97, 1.86], [8.09, 3.95, 8.18], [5.88, 5.76, 3.35], [3.06, 7.66, 4.11], [5.16, 2.88, 8.94], [10.2, 6.72, 9.41], [7.1, 2.49, 10.44], [2.05, 6.13, 5.98], [9.46, 6.25, 7.0], [4.19, 7.32, 7.11], [9.47, 3.16, 4.33], [3.0, 3.64, 7.2], [7.98, 9.14, 3.78], [3.02, 10.2, 2.16], [7.91, 0.24, 8.47]], "Si": [[3.18, 0.91, 2.35], [2.75, 4.42, 1.51], [4.47, 3.01, 7.46], [1.0, 0.45, 5.58], [5.77, 7.62, 6.88], [8.23, 2.1, 4.51]]}}, "density": {"method": "The volume that VASP's r²SCAN+rVV10 gave after the learned potential's quench.", "known_error": "It was 4% from the measured density (root mean square) in 45 oxide glasses and dense films.", "g_per_cm3": 7.93}, "thermal_conductivity": {"method": "Calculated by the harmonic theory of Allen and Feldman, in r²SCAN+rVV10 without spin, by our plane-wave PAW DFT code. That relaxed the cell's atoms again at its volume, to 0.003 eV/Å, and found its force constants by perturbation theory, at 500 eV and Γ. They were interpolated to 4×4×4 wavevectors, with the long-ranged forces of the Born charges. A mode's diffusivity sums its couplings to the others by the heat flux, and we gave that sum's delta function a Gaussian's standard deviation of 1.1 meV, which is four spacings of the lower half of the modes. The modes have Bose–Einstein statistics, and the structure is frozen at every temperature. Anharmonicity, the long free paths of sound waves, any electrons' heat and a film's interfaces are left out.", "known_error": "It usually reads low, and it failed its check on films. For about 55 bulk oxide glasses at room temperature, it gave a median 0.8 of the measured value, and 0.65 to 1.1 for eight in ten. About a quarter of those were measured as diffusivities, which we multiplied by our own heat capacities. For 19 oxide and nitride films the median was 0.8 too, but that range was 0.5 to 1.6, and it predicted the changes between one laboratory's films no better than assuming none. In–Zn and In–Ga–Zn oxides read 0.45 to 0.75, and no oxide of Hf or Zr could be checked. Other temperatures are nearly unchecked, and the cold values can be much lower still, as Si₃N₄'s was at 100 K.", "at_300_k_w_per_m_k": 0.71, "along_x_y_and_z_at_300_k_w_per_m_k": [0.707, 0.694, 0.729], "by_temperature_w_per_m_k": {"100 K": 0.361, "150 K": 0.489, "200 K": 0.586, "250 K": 0.658, "300 K": 0.71, "400 K": 0.777, "500 K": 0.816, "600 K": 0.839}}, "dielectric_response": {"method": "Perturbation theory in r²SCAN+rVV10 by our DFT code, on a shifted 2×2×2 mesh, with the ions' part from the harmonic modes at Γ. One soft mode can dominate that part in a cell.", "known_error": "These weren't themselves checked against measurements. In 356 oxide cells both constants were a median 2% above those of a method in VASP, whose static constant erred by about 25% against measured oxides. That one was 1.6 to 1.8 times too high for five of nine films with much La or Zr, and only 0.4 to 0.6 of the four highest measured constants, those of Nb₂O₅, SrTa₂O₆, LaLuO₃ and a bismuth borate.", "electronic_dielectric_constant": 3.88, "static_dielectric_constant": 14.4, "mean_born_charges_e": {"Hf": 4.88, "O": -2.33, "Si": 3.6}}, "run_times": ["r²SCAN+rVV10 relaxation, perturbation theory with a field and Allen–Feldman sums in our DFT code (102 atoms): 1,044 s on 16 vCPUs (AMD EPYC)."]}